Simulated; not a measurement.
{"title": "Selective deposition: binding and first reactions of aniline on Si(100)-(2×1), with one NH₂ and one H on each dimer, and every NH₂ on the same side of the row", "notation": "A star marks what is bound to the surface.", "series": [{"series": "Selective deposition: aniline on each surface", "what_changes": "the surface"}, {"series": "Selective deposition: each inhibitor on Si(100)-(2×1), with one NH₂ and one H on each dimer, and every NH₂ on the same side of the row", "what_changes": "the inhibitor"}], "method": {"slab": "The slab was cut from the bulk crystal, with 7 atomic layers and an H-capped back. The lowest 2 layers and their H are held. The top's arrangement is the lowest in DFT of several that annealing with the learned potential PET-MAD-S proposed. For this record DFT relaxed all but the 32 held atoms of the slab's 88 (Si₅₆N₄H₂₈), in a periodic cell of 10.87 by 10.87 Å at 90° (1.18 nm²) that is 32.5 Å high.", "dft": "Plane-wave PAW DFT, with a cutoff of 510 eV (around which the plane waves fade out), a 2×2 mesh of k-points shifted from Γ by 0.5 and 0.5 of a step, Gaussian smearing of 0.01 eV and a dipole correction. Each gas is one molecule in a box, at the same cutoff. Structures were converged on r²SCAN+rVV10's own forces, to 0.03 eV/Å unless a doubt says otherwise, by our optimiser, in which a learned potential only chooses the next point. Each energy is then a single point with a search for lower electronic states, magnetic ones included. The values in HSE06-D3(BJ), optB88-vdW, rev-vdW-DF2 and ωB97M-V are such single points on r²SCAN+rVV10's structures, and not those methods' own minima or saddles.", "search_for_poses": "Poses of the whole molecule were proposed by the learned potential PET-MAD-S 1.6.0 and another learned potential, from 240 starts and by brief heating. DFT relaxed 7 of the lowest. The bound state is the lowest that stayed whole, of those and of the reactions' own starts, and a lower one may exist.", "search_for_reactions": "The sorts of reaction were chosen by rule, from the molecule's groups and the face's sites. Each was searched with the potential PET-MAD (PET-MAD-S 1.6, learned from r²SCAN without spin), with D3(BJ) added, from many docked starts at a few sites of each kind and from the lowest poses, by climbing from half-made bonds and by driving them. A second search with a learned potential proposed further paths. DFT followed the likeliest paths of the likeliest sorts, going by their tops and by how firmly their products are held. A product is its own path's, and a lower one may lie at another site. A saddle has a negative curvature in DFT, and was followed down on both sides. No barrier was searched for between the gas, the bound state and a path's own start. A lower path, or another reaction altogether, may exist.", "warnings": "The optimiser's points go through the program's interface for dynamics, which can warn of a trajectory's energy whenever the search jumps to an unrelated structure. A real change of electronic state at a given structure shows against its single point, and is then listed as a doubt.", "states": "All of these are r²SCAN+rVV10's, unless a key names another method. An atom's number is its place in the cell, and a bonded neighbour is any atom within about 1.3 times the sum of the covalent radii, which at a saddle can be a mere contact. Energies count from the surface before the step, with any arriving gas far away. An imaginary wavenumber is from DFT's curvature along a direction that the optimiser's model gave, so its size is a lower limit. Bader's charges are left out where their basins were doubtful, and on a slab with covalent bonds between like atoms, where their signs can mislead. Löwdin's are on another scale, and are too positive by the electrons that their orbitals miss, as their mean shows. A slab's gap and edges are those of the whole thin slab at its k-points, surface states and underside included, so they aren't the material's own. Those points omit Γ, so they can overstate even the slab's gap, and serve only to compare states. Where a molecule has no bound empty level, its LUMO is a state of its box. The dipole is the whole cell's, and is positive where its positive end is on top. Lists of vibrations hold the other atoms still, and so can give a smaller imaginary one. Positions are those of the molecule and the atoms that hold it, with the vacuum along +z."}, "known_errors": ["This method's transition states missed our check against measurements: r²SCAN+rVV10 put 18 of 19, mostly of small molecules on silicon and metals, lower against the gas than experiments do, and was off by 0.38 eV on average (76% of their mean size, or 3.7 decades in a rate at 250 °C), and rev-vdW-DF2 by 0.30 eV (59%). A second check judged r²SCAN+rVV10's mean errors by pass marks that we fixed beforehand. Its measurements are mostly of small molecules, and its desorptions mostly of weakly bound ones, near 200 K. The 55 free-energy barriers to desorption from metals were 22% off, mostly too high, which passes, but is no better than guessing one value for all (rev-vdW-DF2 was 30% off, mostly too low, and misses). Without Au and Ag r²SCAN+rVV10's error is 32%, which would miss. The 31 on bare oxides and graphite were 18% off, which passes (rev-vdW-DF2 was 29% off, and misses). The 20 prefactors of desorption were 1.5 decades off, mostly too high, which only just passes, but is no better than guessing one value for all. The 16 free-energy barriers to a first reaction on metals were 26% off, mostly too low, which misses (rev-vdW-DF2 was 26% off, mostly too low, and misses). The 14 free-energy barriers to a layer's decomposition on metals were 51% off, mostly too high, which misses, and is no better than guessing one value for all (rev-vdW-DF2 was 50% off, and misses). The worst was four times too high, in a perfect layer that left its fragments no free site, and 3 more layers gave no value. The 10 chances that a precursor reacts at a collision were 4.2 decades off, too high in 8, which misses, and is no better than guessing one value for all (rev-vdW-DF2 was 4.0 decades off, too high in 8, and misses). About half of those references are our estimates from the dose that saturates a face, whereas the calculation is for its best site. The 12 chances that H₂ or CH₄ reacts at a collision with a metal were 1.6 decades off, too high in 12, which passes (rev-vdW-DF2 was 1.0 decades off, too high in 10, and passes). The 43 full layers' densities were 27% off, which misses. On metals the outcome was right for 42 of 43 molecules that react on heating, and 18 of 27 that leave whole, which misses. Another 5 of its slowest cases hadn't ended. No rate was checked for a precursor of Mo, Ru or Hf, on a native oxide, or for any precursor on a layer.", "In r²SCAN+rVV10, 39 bound states moved by 0.02 eV on average (1% of the binding), and by 0.2 eV at most. The tops of 34 fastest reactions moved by 0.11 eV (11% of the barrier): four were lower by 0.1 to 0.5 eV, and three were higher, the worst by 0.8 and 1.2 eV. Once a slower reaction's top fell by 0.5 eV, which made it the fastest. Both searches share their potentials and their rules for sites, so they can miss the same path.", "Outside the rates, energies are electronic ones, extrapolated to no smearing, with no zero-point, thermal or entropy terms and no spin–orbit coupling. They hold for this slab and coverage, and the slab's size wasn't varied for this case.", "The face is one ideal slab, without steps, defects or impurities other than any that its description names, and it carries one such molecule in each cell.", "These are calculated steps on ideal slabs, and no forecast of whether or where a film grows, even where the methods agree. A rule that we built on such steps called 22 of 50 published cases of selective deposition rightly (44%), where always saying “no selectivity” gets 25."], "binding": {"value": {"quantity": "adsorption energy, which is negative where it binds. With its sign turned it's the barrier to desorption, if none lies in the way of adsorption", "eV": {"r²SCAN+rVV10": -0.65, "HSE06-D3(BJ)": -0.73, "optB88-vdW": -0.76, "rev-vdW-DF2": -0.64, "ωB97M-V": -0.68}, "agreement": "The slab's 5 methods with dispersion agree on the sign, and span 0.12 eV, or 18% of r²SCAN+rVV10's value."}, "relaxed_poses_above_the_lowest_in_r²SCAN+rVV10_eV": "0.00, 0.01, 0.07, 0.09, 0.13, 0.13, 0.23. These are the relaxations' own energies, before any search for a lower magnetic state.", "held_by": "1 hydrogen bond between its H and the face's N", "shortest_distances_Å": {"its H to the face's N": 2.38}, "states": {"the surface alone": {"bonded_neighbours_Å": {"N76": "H77 1.01, H78 1.01, Si50 1.74", "N83": "H85 1.01, H84 1.01, Si55 1.74"}, "loewdin_charges_e": {"N76": -0.86, "N83": -0.86, "mean of all atoms": 0.04}, "gap_eV": {"r²SCAN+rVV10": 1.51, "HSE06-D3(BJ)": 1.96}, "band_edges_from_the_vacuum_eV": {"r²SCAN+rVV10": {"highest_filled": -4.52, "lowest_empty": -3.01}, "HSE06-D3(BJ)": {"highest_filled": -4.82, "lowest_empty": -2.85}}, "dipole_e_Å": 0.43}, "the free molecule": {"bonded_neighbours_Å": {"N89": "H96 1.01, H97 1.01, C90 1.39", "H96": "N89 1.01", "H97": "N89 1.01"}, "loewdin_charges_e": {"N89": -0.55, "H96": 0.33, "H97": 0.33, "mean of all atoms": 0.04}, "homo_lumo_gap_eV": {"r²SCAN+rVV10": 4.29, "HSE06-D3(BJ)": 5.05}}, "the bound molecule": {"bonded_neighbours_Å": {"N76": "H78 1.01, H77 1.02, Si50 1.74", "N83": "H84 1.01, H85 1.02, Si55 1.75", "N89": "H96 1.01, H97 1.01, C90 1.38", "H96": "N89 1.01", "H97": "N89 1.01"}, "loewdin_charges_e": {"N76": -0.85, "N83": -0.85, "N89": -0.53, "H96": 0.32, "H97": 0.32, "mean of all atoms": 0.04}, "gap_eV": {"r²SCAN+rVV10": 1.53, "HSE06-D3(BJ)": 1.98}, "dipole_e_Å": 0.36}}, "vibrations": {"method": "r²SCAN+rVV10, harmonic, with imaginary wavenumbers written as negative", "moving_atoms": "C6H7N", "zero_point_energy_less_the_reactants_eV": 0.03, "wavenumbers_per_cm": [3577, 3467, 3180, 3165, 3162, 3147, 3143, 1671, 1639, 1611, 1528, 1495, 1378, 1363, 1319, 1197, 1174, 1137, 1068, 1045, 1012, 987, 973, 886, 840, 837, 766, 717, 633, 626, 538, 524, 505, 427, 400, 246, 100, 83, 65, 56, 34, 18]}, "positions_Å": "Si50 5.90 -3.22 14.97; Si55 8.67 -0.47 14.97; N76 5.26 -2.80 16.54; H77 4.64 -3.51 16.93; H78 5.91 -2.50 17.25; N83 8.27 0.14 16.56; H84 8.07 -0.55 17.28; H85 8.97 0.78 16.92; N89 5.23 0.25 17.81; C90 4.48 1.21 18.45; C91 3.14 0.97 18.81; C92 2.39 1.94 19.46; C93 2.95 3.18 19.77; C94 4.29 3.41 19.46; C95 5.04 2.44 18.81; H96 4.72 -0.47 17.31; H97 6.05 0.57 17.31; H98 2.70 0.01 18.58; H99 1.37 1.73 19.72; H100 2.37 3.94 20.28; H101 4.75 4.36 19.71; H102 6.08 2.64 18.57"}, "reactions": [{"sort": "scission of its N–H bond", "equation": "aniline → NHPh* + H*, by N–H scission, opening one of the face's Si–Si bonds", "reacting_bonds": {"where_the_path's_search_began": "with the molecule's H brought to a SiH bonded to three Si, and its N to a Si atom bonded to one N and three Si, across the bond between those", "bonds_to_form": ["H97–Si51", "N89–Si56"], "bonds_to_break": ["N89–H97", "Si51–Si56"]}, "outcome": "One saddle was found on the path.", "doubts": ["Some of these results are doubtful; see the notes after them."], "values": [{"quantity": "barrier, from the bound molecule to the highest saddle", "eV": {"r²SCAN+rVV10": 1.22, "HSE06-D3(BJ)": 1.19, "optB88-vdW": 1.21, "rev-vdW-DF2": 1.17, "ωB97M-V": 1.22}, "agreement": "The slab's 5 methods with dispersion span 0.05 eV, or 4% of r²SCAN+rVV10's value."}, {"quantity": "energy of the highest saddle, from the reactants apart", "eV": {"r²SCAN+rVV10": 0.57, "HSE06-D3(BJ)": 0.45, "optB88-vdW": 0.45, "rev-vdW-DF2": 0.54, "ωB97M-V": 0.54}, "agreement": "The slab's 5 methods with dispersion agree on the sign, and span 0.12 eV, or 21% of r²SCAN+rVV10's value."}, {"quantity": "reaction energy with all the products on the surface, from the reactants apart", "eV": {"r²SCAN+rVV10": -0.68, "HSE06-D3(BJ)": -0.69, "optB88-vdW": -0.78, "rev-vdW-DF2": -0.58, "ωB97M-V": -0.88}, "agreement": "The slab's 5 methods with dispersion agree on the sign, and span 0.30 eV, or 44% of r²SCAN+rVV10's value."}], "notes": ["Where two minima follow each other on the path, the saddle between them wasn't located. They can differ in conformation or in bonding."], "states": [{"state": "the path's start", "is": "a minimum", "energy_eV": -0.47, "lengths_Å": {"H97–Si51": 3.52, "N89–Si56": 3.87, "N89–H97": 1.01, "Si51–Si56": 2.42}, "bonded_neighbours_Å": {"Si51": "H79 1.50, Si46 2.36, Si43 2.36, Si56 2.42", "Si56": "N86 1.73, Si47 2.36, Si48 2.39, Si51 2.42", "N89": "H97 1.01, H96 1.01, C90 1.38", "H97": "N89 1.01"}, "loewdin_charges_e": {"Si51": 0.12, "Si56": 0.53, "N89": -0.54, "H97": 0.33, "mean of all atoms": 0.04}, "gap_eV": {"r²SCAN+rVV10": 1.54, "HSE06-D3(BJ)": 1.99}, "dipole_e_Å": 0.39}, {"state": "the saddle", "is": "a saddle", "energy_eV": 0.57, "lengths_Å": {"H97–Si51": 2.34, "N89–Si56": 1.98, "N89–H97": 1.04, "Si51–Si56": 3.28}, "angles_deg": {"N89–H97–Si51": 144, "Si56–Si51–H97": 46, "H97–N89–Si56": 99, "Si51–Si56–N89": 71}, "imaginary_wavenumber_per_cm": 119, "bonded_neighbours_Å": {"Si51": "H79 1.52, Si46 2.33, Si43 2.34", "Si56": "N86 1.73, N89 1.98, Si48 2.36, Si47 2.38", "N89": "H97 1.04, H96 1.05, C90 1.44, Si56 1.98", "H97": "N89 1.04"}, "loewdin_charges_e": {"Si51": -0.22, "Si56": 0.74, "N89": -0.46, "H97": 0.31, "mean of all atoms": 0.04}, "gap_eV": {"r²SCAN+rVV10": 1.51, "HSE06-D3(BJ)": 1.91}, "dipole_e_Å": 0.87}, {"state": "intermediate 1", "is": "a minimum", "energy_eV": 0.33, "lengths_Å": {"H97–Si51": 2.02, "N89–Si56": 1.89, "N89–H97": 1.13, "Si51–Si56": 3.98}}, {"state": "the path's end", "is": "a minimum", "energy_eV": -0.68, "lengths_Å": {"H97–Si51": 1.48, "N89–Si56": 1.75, "N89–H97": 2.65, "Si51–Si56": 4.22}, "bonded_neighbours_Å": {"Si51": "H97 1.48, H79 1.50, Si43 2.35, Si46 2.35", "Si56": "N86 1.71, N89 1.75, Si48 2.37, Si47 2.38", "N89": "H96 1.02, C90 1.39, Si56 1.75", "H97": "Si51 1.48"}, "loewdin_charges_e": {"Si51": 0.27, "Si56": 0.89, "N89": -0.6, "H97": -0.05, "mean of all atoms": 0.04}, "gap_eV": {"r²SCAN+rVV10": 1.57, "HSE06-D3(BJ)": 2.02}, "dipole_e_Å": 0.49}], "vibrations_at_its_top": {"method": "r²SCAN+rVV10, harmonic, with imaginary wavenumbers written as negative", "moving_atoms": "C6H12N3Si2", "zero_point_energy_less_the_reactants_eV": 0.04, "wavenumbers_per_cm": [3608, 3555, 3513, 3464, 3188, 3178, 3169, 3163, 3155, 3049, 2928, 1993, 1642, 1637, 1617, 1566, 1562, 1523, 1502, 1393, 1367, 1290, 1230, 1195, 1180, 1152, 1098, 1048, 1022, 1006, 983, 921, 875, 851, 845, 823, 809, 772, 770, 713, 703, 632, 611, 578, 572, 555, 473, 456, 418, 415, 404, 382, 378, 342, 334, 326, 294, 251, 211, 179, 149, 138, 127, 111, 94, 55, 35, 23, -132]}, "positions_Å": {"the saddle": "Si43 3.99 1.36 13.75; Si46 1.33 -1.31 13.74; Si47 -1.25 1.27 13.77; Si48 1.42 4.02 13.71; Si51 2.32 0.35 15.05; Si56 0.05 2.72 15.13; H79 3.06 -0.39 16.15; N86 -1.28 3.51 15.90; N89 1.07 2.75 16.83; C90 0.36 2.58 18.07; C91 -0.21 1.35 18.37; C92 -0.93 1.20 19.54; C93 -1.09 2.28 20.41; C94 -0.52 3.51 20.10; C95 0.21 3.66 18.93; H96 1.63 3.63 16.83; H97 1.72 1.96 16.64; H98 -0.11 0.52 17.67; H99 -1.39 0.25 19.76; H100 -1.67 2.16 21.32; H101 -0.64 4.35 20.77; H102 0.66 4.61 18.67", "the path's end": "Si43 4.04 1.40 13.74; Si46 1.30 -1.35 13.75; Si47 -1.28 1.29 13.79; Si48 1.37 4.06 13.74; Si51 2.96 -0.24 15.01; Si56 -0.01 2.76 15.16; H79 4.01 -1.31 15.09; N86 -1.28 3.48 16.06; N89 1.19 2.29 16.34; C90 0.99 1.61 17.55; C91 0.15 0.50 17.60; C92 -0.05 -0.19 18.79; C93 0.61 0.22 19.95; C94 1.46 1.31 19.90; C95 1.65 2.00 18.71; H96 1.93 2.98 16.44; H97 2.63 0.06 16.42; H98 -0.31 0.14 16.69; H99 -0.70 -1.05 18.80; H100 0.46 -0.32 20.88; H101 1.99 1.63 20.79; H102 2.32 2.86 18.67"}, "notes_on_the_results": {"doubts": ["N89–H97 parted between intermediate 1 and the path's end, where no saddle was located, so the saddles given are those of other parts of the step."]}}, {"sort": "condensation of its N–H with the face's N–H group", "equation": "NH₂* + aniline → NHPh* + NH₃", "reacting_bonds": {"where_the_path's_search_began": "in place of an NH₂ bonded to one Si", "bonds_to_form": ["H97–N76", "Si50–N89"], "bonds_to_break": ["N89–H97"], "bonds_free_to_break_or_stay": ["Si50–N76"]}, "outcome": "One saddle was found on the path.", "clusters": "A value “on a cluster” is the slab's in ωB97M-V, plus the named method's less ωB97M-V's on C6H18N2Si4, which is cut from each structure around the reacting atoms, with H on its 8 cut bonds. A gas is its own cluster. Those runs are the DFT code's, all-electron and scalar-relativistic, with the functionals in x2c-TZVPPall with added diffuse functions, and with no counterpoise correction. CCSD(T) is on restricted Hartree–Fock orbitals, with a frozen core and frozen natural orbitals, in x2c-TZVPPall, and MP2 adds the step to x2c-QZVPPall with diffuse functions, without extrapolating. Whatever the cluster leaves out, such as most of a molecule's binding by dispersion, stays the hybrid's. As a test of the cut, the change from r²SCAN+rVV10 to ωB97M-V in the barrier differs by 0.00 eV between cluster and slab, or 0% of that value.", "values": [{"quantity": "barrier, from the bound molecule to the highest saddle", "eV": {"r²SCAN+rVV10": 1.46, "HSE06-D3(BJ)": 1.49, "optB88-vdW": 1.46, "rev-vdW-DF2": 1.38, "ωB97M-V": 1.64}, "agreement": "The slab's 5 methods with dispersion span 0.26 eV, or 18% of r²SCAN+rVV10's value."}, {"quantity": "energy of the highest saddle, from the reactants apart", "eV": {"r²SCAN+rVV10": 0.81, "CCSD(T) on a cluster": 0.96, "HSE06-D3(BJ)": 0.76, "optB88-vdW": 0.7, "rev-vdW-DF2": 0.74, "ωB97M-V": 0.96}, "agreement": "The slab's 5 methods with dispersion agree on the sign, and span 0.26 eV, or 32% of r²SCAN+rVV10's value."}, {"quantity": "reaction energy with all the products on the surface, from the reactants apart", "eV": {"r²SCAN+rVV10": -0.56, "CCSD(T) on a cluster": -0.7, "HSE06-D3(BJ)": -0.64, "optB88-vdW": -0.65, "rev-vdW-DF2": -0.53, "ωB97M-V": -0.67}, "agreement": "The slab's 5 methods with dispersion agree on the sign, and span 0.14 eV, or 25% of r²SCAN+rVV10's value."}, {"quantity": "reaction energy with the by-product in the gas, from the reactants apart", "eV": {"r²SCAN+rVV10": -0.21, "CCSD(T) on a cluster": -0.3, "HSE06-D3(BJ)": -0.28, "optB88-vdW": -0.27, "rev-vdW-DF2": -0.2, "ωB97M-V": -0.26}, "agreement": "The slab's 5 methods with dispersion agree on the sign, and span 0.08 eV, or 38% of r²SCAN+rVV10's value."}, {"quantity": "desorption energy of the by-product, which includes the surface's relaxation afterwards, with no barrier searched for", "eV": {"r²SCAN+rVV10": 0.35, "CCSD(T) on a cluster": 0.4, "HSE06-D3(BJ)": 0.36, "optB88-vdW": 0.38, "rev-vdW-DF2": 0.33, "ωB97M-V": 0.41}, "agreement": "The slab's 5 methods with dispersion agree on the sign, and span 0.08 eV, or 23% of r²SCAN+rVV10's value."}], "states": [{"state": "the saddle", "is": "a saddle", "energy_eV": 0.81, "lengths_Å": {"H97–N76": 1.24, "Si50–N89": 2.14, "N89–H97": 1.33, "Si50–N76": 1.91}, "angles_deg": {"N89–H97–N76": 137, "Si50–N76–H97": 80, "H97–N89–Si50": 70, "N76–Si50–N89": 72}, "imaginary_wavenumber_per_cm": 1267, "bonded_neighbours_Å": {"Si50": "N76 1.91, N89 2.14, Si41 2.39, Si42 2.45, Si53 2.48", "N76": "H78 1.02, H77 1.02, H97 1.24, Si50 1.91", "N89": "H96 1.02, H97 1.33, C90 1.39, Si50 2.14", "H97": "N76 1.24, N89 1.33"}, "loewdin_charges_e": {"Si50": 0.53, "N76": -0.74, "N89": -0.57, "H97": 0.32, "mean of all atoms": 0.04}, "gap_eV": {"r²SCAN+rVV10": 1.4, "HSE06-D3(BJ)": 1.84}, "dipole_e_Å": 0.42}, {"state": "the path's end", "is": "a minimum", "energy_eV": -0.56, "lengths_Å": {"H97–N76": 1.02, "Si50–N89": 1.76, "N89–H97": 2.32, "Si50–N76": 3.73}, "bonded_neighbours_Å": {"Si50": "N89 1.76, Si41 2.35, Si42 2.38, Si53 2.41", "N76": "H78 1.01, H97 1.02, H77 1.02", "N89": "H96 1.02, C90 1.39, Si50 1.76", "H97": "N76 1.02"}, "loewdin_charges_e": {"Si50": 0.47, "N76": -0.79, "N89": -0.58, "H97": 0.31, "mean of all atoms": 0.04}, "gap_eV": {"r²SCAN+rVV10": 1.55, "HSE06-D3(BJ)": 1.99}, "dipole_e_Å": 0.56}, {"state": "the surface after the step", "is": "a minimum", "lengths_Å": {"Si50–N89": 1.75}, "bonded_neighbours_Å": {"Si50": "N89 1.75, Si41 2.35, Si42 2.38, Si53 2.42", "N89": "H96 1.02, C90 1.39, Si50 1.75"}, "loewdin_charges_e": {"Si50": 0.48, "N89": -0.58, "mean of all atoms": 0.04}, "gap_eV": {"r²SCAN+rVV10": 1.54, "HSE06-D3(BJ)": 1.98}, "band_edges_from_the_vacuum_eV": {"r²SCAN+rVV10": {"highest_filled": -4.55, "lowest_empty": -3.01}, "HSE06-D3(BJ)": {"highest_filled": -4.84, "lowest_empty": -2.86}}, "dipole_e_Å": 0.43}]}, {"sort": "coupling of its N–H with the face's Si–H, which frees H₂", "equation": "Si–H* + aniline → Si–NHPh* + H₂", "reacting_bonds": {"where_the_path's_search_began": "at a SiH bonded to three Si, with that group's own hydrogen", "bonds_to_form": ["H81–H96", "N89–Si53"], "bonds_to_break": ["Si53–H81", "N89–H96"]}, "outcome": "One saddle was found on the path.", "values": [{"quantity": "barrier, from the bound molecule to the highest saddle", "eV": {"r²SCAN+rVV10": 1.98, "HSE06-D3(BJ)": 1.98, "optB88-vdW": 1.98, "rev-vdW-DF2": 1.9, "ωB97M-V": 2.08}, "agreement": "The slab's 5 methods with dispersion span 0.18 eV, or 9% of r²SCAN+rVV10's value."}, {"quantity": "energy of the highest saddle, from the reactants apart", "eV": {"r²SCAN+rVV10": 1.32, "HSE06-D3(BJ)": 1.24, "optB88-vdW": 1.21, "rev-vdW-DF2": 1.27, "ωB97M-V": 1.4}, "agreement": "The slab's 5 methods with dispersion agree on the sign, and span 0.19 eV, or 14% of r²SCAN+rVV10's value."}, {"quantity": "reaction energy with all the products on the surface, from the reactants apart", "eV": {"r²SCAN+rVV10": -0.56, "HSE06-D3(BJ)": -0.59, "optB88-vdW": -0.7, "rev-vdW-DF2": -0.56, "ωB97M-V": -0.63}, "agreement": "The slab's 5 methods with dispersion agree on the sign, and span 0.14 eV, or 25% of r²SCAN+rVV10's value."}, {"quantity": "reaction energy with the by-product in the gas, from the reactants apart", "eV": {"r²SCAN+rVV10": -0.52, "HSE06-D3(BJ)": -0.53, "optB88-vdW": -0.65, "rev-vdW-DF2": -0.52, "ωB97M-V": -0.54}, "agreement": "The slab's 5 methods with dispersion agree on the sign, and span 0.13 eV, or 25% of r²SCAN+rVV10's value."}, {"quantity": "desorption energy of the by-product, which includes the surface's relaxation afterwards, with no barrier searched for", "eV": {"r²SCAN+rVV10": 0.05, "HSE06-D3(BJ)": 0.06, "optB88-vdW": 0.06, "rev-vdW-DF2": 0.03, "ωB97M-V": 0.09}, "agreement": "The slab's 5 methods with dispersion agree on the sign, and span 0.06 eV, about a value near zero."}], "states": [{"state": "the saddle", "is": "a saddle", "energy_eV": 1.32, "lengths_Å": {"H81–H96": 1.2, "N89–Si53": 1.95, "Si53–H81": 1.97, "N89–H96": 1.17}, "angles_deg": {"Si53–H81–H96": 75, "N89–H96–H81": 139, "H81–Si53–N89": 69, "H96–N89–Si53": 77}, "imaginary_wavenumber_per_cm": 1109, "bonded_neighbours_Å": {"Si53": "N89 1.95, Si45 2.34, Si44 2.37, Si50 2.49", "H81": "none", "N89": "H97 1.02, H96 1.17, C90 1.42, Si53 1.95", "H96": "N89 1.17"}, "loewdin_charges_e": {"Si53": 0.36, "H81": -0.3, "N89": -0.5, "H96": 0.26, "mean of all atoms": 0.04}, "gap_eV": {"r²SCAN+rVV10": 1.51, "HSE06-D3(BJ)": 1.96}, "dipole_e_Å": 0.78}, {"state": "the path's end", "is": "a minimum", "energy_eV": -0.56, "lengths_Å": {"H81–H96": 0.75, "N89–Si53": 1.76, "Si53–H81": 3.6, "N89–H96": 2.92}, "bonded_neighbours_Å": {"Si53": "N89 1.76, Si45 2.35, Si44 2.37, Si50 2.42", "H81": "H96 0.75", "N89": "H97 1.01, C90 1.39, Si53 1.76", "H96": "H81 0.75"}, "loewdin_charges_e": {"Si53": 0.44, "H81": 0.01, "N89": -0.58, "H96": 0.04, "mean of all atoms": 0.04}, "gap_eV": {"r²SCAN+rVV10": 1.52, "HSE06-D3(BJ)": 1.96}, "dipole_e_Å": 0.52}, {"state": "the surface after the step", "is": "a minimum", "lengths_Å": {"N89–Si53": 1.76}, "bonded_neighbours_Å": {"Si53": "N89 1.76, Si45 2.35, Si44 2.37, Si50 2.43", "N89": "H97 1.01, C90 1.39, Si53 1.76"}, "loewdin_charges_e": {"Si53": 0.44, "N89": -0.58, "mean of all atoms": 0.04}, "gap_eV": {"r²SCAN+rVV10": 1.51, "HSE06-D3(BJ)": 1.96}, "band_edges_from_the_vacuum_eV": {"r²SCAN+rVV10": {"highest_filled": -4.43, "lowest_empty": -2.92}, "HSE06-D3(BJ)": {"highest_filled": -4.73, "lowest_empty": -2.77}}, "dipole_e_Å": 0.5}]}], "rates": {"about": "Rates are by transition-state theory, from each named method's energies on r²SCAN+rVV10's structures, with a value for each temperature. The spread is the range of the methods' logarithms. rev-vdW-DF2 and optB88-vdW are close kin, so their agreement shows little. Gases are ideal, with their translation, rigid rotation, symmetry number and spin. Calculated vibrations are r²SCAN+rVV10's harmonic ones, of the whole molecule and of the surface's light atoms that it engages. A small imaginary one counts as real, and any under 50 cm⁻¹ is raised to that. Estimated vibrations come from a rule of ours, which turns a gas's rigid motions into soft vibrations and is fitted to calculated ones, so their prefactors are only typical ones. On 919 calculated states, most of them outside that fit, it misses the free energy's thermal part by 12% on average (about 13-fold in a rate at 280 °C), and by far more with bulky ligands, so it's shifted to match a like calculated state where there is one. Every site is taken to cover 0.2 nm², to match the calculated one, to ignore its neighbours and to trap each molecule that strikes it while it's empty. Desorption follows from that by detailed balance. “At once” marks a constant over kT/h, about 10¹³ s⁻¹, where this theory fails and no spread is given. A reaction's rate is how fast an unreacted site is converted for good, if that were its only reaction. A product can fall back until its by-product leaves, or until a further step uses it up, which is assumed to take a second. Only the time that a site spends unreacted is counted, so a rate can exceed that step's. The rate includes the wait for a molecule, so it can't exceed the collisions, and methods that all reach that limit may still differ on the barrier. Tunnelling, other conformers and a weakly bound molecule's free gliding are left out, so the spread isn't the whole error. These are single steps on an ideal face, and not rates of growth.", "celsius": [150, 250, 350, 450], "gas_pressure_Pa": 10, "log10_collisions_with_a_site_per_second": [4.4, 4.4, 4.3, 4.3], "the_whole_molecule": {"vibrations": "calculated", "entropy_of_adsorption_J_per_mol_K_at_250_C_and_1_bar": -167, "desorption": {"log10_prefactor_per_second_at_250_C": 16.9, "arrhenius_activation_energy_eV_at_250_C": {"r²SCAN+rVV10": 0.54, "rev-vdW-DF2": 0.53, "optB88-vdW": 0.65, "HSE06-D3(BJ)": 0.62, "ωB97M-V": 0.57}, "log10_rate_constant_per_second": {"r²SCAN+rVV10": [10.4, 11.6, 12.5, 13.0], "rev-vdW-DF2": [10.6, 11.8, 12.6, 13.1], "optB88-vdW": [9.1, 10.6, 11.6, 12.3], "HSE06-D3(BJ)": [9.4, 10.9, 11.8, 12.5], "ωB97M-V": [10.0, 11.4, 12.2, 12.8], "spread": [1.5, 1.2, 1.0, 0.8]}}, "log10_share_of_sites_taken_if_it_did_not_react": {"r²SCAN+rVV10": [-6.0, -7.3, -8.1, -8.7], "rev-vdW-DF2": [-6.1, -7.4, -8.3, -8.8], "optB88-vdW": [-4.7, -6.2, -7.2, -8.0], "HSE06-D3(BJ)": [-5.0, -6.5, -7.5, -8.2], "ωB97M-V": [-5.6, -7.0, -7.9, -8.5], "spread": [1.4, 1.2, 1.1, 0.8]}}, "reactions": [{"equation": "aniline → NHPh* + H*, by N–H scission, opening one of the face's Si–Si bonds", "note": "By r²SCAN+rVV10 at 350 °C its product mostly falls back, so its rate rests on the assumed further step, and would be higher if that is quicker.", "vibrations": "calculated", "over_its_transition_state_from_the_bound_molecule": {"log10_prefactor_per_second_at_250_C": 11.2, "arrhenius_activation_energy_eV_at_250_C": {"r²SCAN+rVV10": 1.19, "rev-vdW-DF2": 1.14, "optB88-vdW": 1.18, "HSE06-D3(BJ)": 1.16, "ωB97M-V": 1.19}, "log10_rate_constant_per_second": {"r²SCAN+rVV10": [-3.1, -0.3, 1.5, 2.8], "rev-vdW-DF2": [-2.5, 0.2, 1.9, 3.2], "optB88-vdW": [-2.9, -0.2, 1.6, 2.9], "HSE06-D3(BJ)": [-2.6, 0.0, 1.8, 3.1], "ωB97M-V": [-3.0, -0.3, 1.5, 2.9], "spread": [0.6, 0.5, 0.4, 0.4]}}, "log10_reverse_rate_constant_per_second": {"r²SCAN+rVV10": [-3.6, -0.6, 1.4, 2.9], "rev-vdW-DF2": [-2.0, 0.7, 2.5, 3.8], "optB88-vdW": [-3.3, -0.3, 1.7, 3.1], "HSE06-D3(BJ)": [-2.3, 0.5, 2.4, 3.7], "ωB97M-V": [-5.6, -2.2, 0.1, 1.7], "spread": [3.6, 2.9, 2.4, 2.1]}, "log10_rate_of_first_reaching_its_product_per_site_per_second": {"r²SCAN+rVV10": [-9.0, -7.6, -6.6, -5.9], "rev-vdW-DF2": [-8.6, -7.3, -6.3, -5.6], "optB88-vdW": [-7.6, -6.4, -5.6, -5.0], "HSE06-D3(BJ)": [-7.6, -6.5, -5.7, -5.1], "ωB97M-V": [-8.6, -7.3, -6.4, -5.7], "spread": [1.4, 1.2, 1.0, 0.9]}, "log10_rate_per_site_per_second_if_it_were_the_only_reaction": {"r²SCAN+rVV10": [-9.0, -7.7, -8.1, -8.8], "rev-vdW-DF2": [-8.6, -8.0, -8.9, -9.5], "optB88-vdW": [-7.6, -6.6, -7.3, -8.1], "HSE06-D3(BJ)": [-7.6, -7.1, -8.0, -8.8], "ωB97M-V": [-8.6, -7.3, -6.7, -7.4], "spread": [1.4, 1.4, 2.2, 2.1]}}, {"equation": "NH₂* + aniline → NHPh* + NH₃", "vibrations": "calculated and estimated", "over_its_transition_state_from_the_bound_molecule": {"log10_prefactor_per_second_at_250_C": 11.4, "arrhenius_activation_energy_eV_at_250_C": {"r²SCAN+rVV10": 1.35, "rev-vdW-DF2": 1.27, "optB88-vdW": 1.35, "HSE06-D3(BJ)": 1.38, "ωB97M-V": 1.53}, "log10_rate_constant_per_second": {"r²SCAN+rVV10": [-4.7, -1.7, 0.4, 1.9], "rev-vdW-DF2": [-3.7, -0.8, 1.1, 2.5], "optB88-vdW": [-4.7, -1.6, 0.5, 2.0], "HSE06-D3(BJ)": [-5.1, -1.9, 0.2, 1.8], "ωB97M-V": [-6.9, -3.4, -1.0, 0.7], "spread": [3.2, 2.6, 2.1, 1.8]}}, "log10_reverse_rate_constant_per_second": {"r²SCAN+rVV10": [-3.2, -0.1, 2.0, 3.6], "rev-vdW-DF2": [-1.9, 0.9, 2.9, 4.3], "optB88-vdW": [-2.8, 0.2, 2.3, 3.8], "HSE06-D3(BJ)": [-3.4, -0.3, 1.9, 3.4], "ωB97M-V": [-6.3, -2.6, -0.1, 1.8], "spread": [4.4, 3.5, 3.0, 2.5]}, "desorption_of_its_by_product": {"log10_rate_constant_per_second": {"r²SCAN+rVV10": [12.3, "at once", "at once", "at once"], "rev-vdW-DF2": [12.6, "at once", "at once", "at once"], "optB88-vdW": [12.1, 12.9, "at once", "at once"], "HSE06-D3(BJ)": [12.3, "at once", "at once", "at once"], "ωB97M-V": [11.7, 12.6, "at once", "at once"], "spread": [0.9, null, null, null]}}, "log10_chance_that_a_colliding_molecule_reacts_before_it_leaves": {"r²SCAN+rVV10": [-15.1, -13.3, -12.0, -11.1], "rev-vdW-DF2": [-14.3, -12.6, -11.5, -10.6], "optB88-vdW": [-13.8, -12.2, -11.1, -10.3], "HSE06-D3(BJ)": [-14.5, -12.8, -11.6, -10.7], "ωB97M-V": [-16.9, -14.8, -13.3, -12.2], "spread": [3.1, 2.6, 2.2, 1.9]}, "log10_rate_per_site_per_second_if_it_were_the_only_reaction": {"r²SCAN+rVV10": [-10.7, -8.9, -7.7, -6.8], "rev-vdW-DF2": [-9.9, -8.2, -7.1, -6.3], "optB88-vdW": [-9.3, -7.8, -6.8, -6.0], "HSE06-D3(BJ)": [-10.1, -8.4, -7.3, -6.4], "ωB97M-V": [-12.5, -10.4, -8.9, -7.9], "spread": [3.2, 2.6, 2.1, 1.9]}}, {"equation": "Si–H* + aniline → Si–NHPh* + H₂", "vibrations": "calculated and estimated", "over_its_transition_state_from_the_bound_molecule": {"log10_prefactor_per_second_at_250_C": 11.2, "log10_rate_constant_per_second": {"r²SCAN+rVV10": [-10.7, -6.5, -3.7, -1.7], "rev-vdW-DF2": [-9.9, -5.8, -3.1, -1.1], "optB88-vdW": [-10.7, -6.5, -3.7, -1.6], "HSE06-D3(BJ)": [-10.7, -6.6, -3.7, -1.7], "ωB97M-V": [-11.9, -7.5, -4.5, -2.4], "spread": [2.0, 1.7, 1.4, 1.3]}}, "log10_rate_per_site_per_second_if_it_were_the_only_reaction": {"r²SCAN+rVV10": [-16.7, -13.8, -11.8, -10.4], "rev-vdW-DF2": [-16.0, -13.3, -11.4, -10.0], "optB88-vdW": [-15.4, -12.7, -10.9, -9.6], "HSE06-D3(BJ)": [-15.7, -13.0, -11.2, -9.8], "ωB97M-V": [-17.6, -14.5, -12.4, -10.9], "spread": [2.2, 1.8, 1.5, 1.3]}}]}, "run_times": ["placing of the adsorbate's starts, by geometry alone: 3 s on 4 vCPUs (AMD EPYC).", "relaxations with a learned potential, and not DFT, 2 runs (102 atoms): 3 to 51 s each on one shared H100.", "anneals by molecular dynamics, and relaxations with a learned potential, and not DFT, 4 runs (98 to 102 atoms): 19 to 70 s each on one shared H100.", "search for poses with the learned potential PET-MAD-S 1.6.0 and D3 (102 atoms): 1,718 s on 16 vCPUs (AMD EPYC).", "r²SCAN+rVV10 relaxation, with the learned potential PET-MAD choosing the steps, 16 runs (88 to 102 atoms): 37 to 162 s each on 16 vCPUs (AMD EPYC, Intel Xeon).", "r²SCAN+rVV10 single point, with a search for lower electronic states, 20 runs (88 to 102 atoms): 58 to 354 s each on 16 vCPUs (AMD EPYC, Intel Xeon).", "r²SCAN+rVV10 relaxation of a molecule in the DFT code, with the learned potential PET-MAD choosing the steps, 3 runs (2 to 14 atoms): 19 to 41 s each on 8 vCPUs (AMD EPYC, Intel Xeon).", "r²SCAN+rVV10 single point of a molecule in the DFT code, with a search for lower electronic states, 3 runs (2 to 14 atoms): 43 to 47 s each on 8 vCPUs (AMD EPYC, Intel Xeon).", "search for the step's paths with the learned potential PET-MAD and D3(BJ), 3 runs (102 atoms): 2,767 to 4,907 s each on 16 vCPUs (AMD EPYC).", "first guesses at the step's saddles with the learned potential PET-MAD and D3(BJ), 3 runs (102 atoms): 322 to 521 s each on 16 vCPUs (AMD EPYC).", "searches for saddles and their ends with a learned potential, and not DFT, 9 runs (102 atoms): 23 to 383 s each on one shared H100.", "turning groups about their bonds, with no energies, 3 runs: 3 to 4 s each on 4 vCPUs (AMD EPYC).", "checks of the proposed structures with the learned potential PET-MAD and D3(BJ), 3 runs (102 atoms): 156 to 192 s each on 8 vCPUs (AMD EPYC).", "r²SCAN+rVV10 search for saddles and their ends in the DFT code, with the learned potential PET-MAD choosing the steps, 3 runs (102 atoms): 887 to 1,554 s each on 32 vCPUs (AMD EPYC, Intel Xeon).", "rev-vdW-DF2 single point of a molecule in the DFT code, with a search for lower electronic states, 3 runs (2 to 14 atoms): 10 to 17 s each on 8 vCPUs (AMD EPYC).", "optB88-vdW single point of a molecule in the DFT code, with a search for lower electronic states, 3 runs (2 to 14 atoms): 11 to 16 s each on 8 vCPUs (AMD EPYC).", "HSE06-D3(BJ) single point of a molecule in the DFT code, with a search for lower electronic states, 3 runs (2 to 14 atoms): 12 to 32 s each on 8 vCPUs (AMD EPYC).", "ωB97M-V single point of a molecule in the DFT code, with a search for lower electronic states, 3 runs (2 to 14 atoms): 31 to 78 s each on 8 vCPUs (AMD EPYC).", "rev-vdW-DF2 single point, with a search for lower electronic states, 2 runs (88 to 102 atoms): 43 to 163 s each on 16 vCPUs (AMD EPYC, Intel Xeon).", "optB88-vdW single point, with a search for lower electronic states, 2 runs (88 to 102 atoms): 38 to 189 s each on 16 vCPUs (AMD EPYC, Intel Xeon).", "HSE06-D3(BJ) single point, with a search for lower electronic states, 2 runs (88 to 102 atoms): 272 to 819 s each on 16 vCPUs (AMD EPYC, Intel Xeon).", "ωB97M-V single point, with a search for lower electronic states, 2 runs (88 to 102 atoms): 1,076 to 1,891 s each on 16 vCPUs (AMD EPYC, Intel Xeon).", "rev-vdW-DF2 single points on 3 structures in the DFT code, with a search for lower electronic states (102 atoms): 313 s on 16 vCPUs (Intel Xeon).", "optB88-vdW single points on 3 structures in the DFT code, with a search for lower electronic states (102 atoms): 470 s on 16 vCPUs (Intel Xeon).", "HSE06-D3(BJ) single points on 3 structures in the DFT code, with a search for lower electronic states (102 atoms): 965 s on 16 vCPUs (AMD EPYC).", "ωB97M-V single points on 3 structures in the DFT code, with a search for lower electronic states (102 atoms): 5,279 s on 16 vCPUs (Intel Xeon).", "rev-vdW-DF2 single points on 4 structures in the DFT code, with a search for lower electronic states, 2 runs (102 atoms): 189 to 382 s each on 16 vCPUs (AMD EPYC, Intel Xeon).", "optB88-vdW single points on 4 structures in the DFT code, with a search for lower electronic states, 2 runs (102 atoms): 215 to 235 s each on 16 vCPUs (AMD EPYC).", "HSE06-D3(BJ) single points on 4 structures in the DFT code, with a search for lower electronic states, 2 runs (102 atoms): 1,071 to 1,776 s each on 16 vCPUs (AMD EPYC, Intel Xeon).", "ωB97M-V single points on 4 structures in the DFT code, with a search for lower electronic states, 2 runs (102 atoms): 4,978 to 9,788 s each on 16 vCPUs (AMD EPYC, Intel Xeon).", "r²SCAN+rVV10 force constants by finite differences in the DFT code, 10 runs (88 to 102 atoms): 171 to 1,810 s each on 16 vCPUs (AMD EPYC, Intel Xeon).", "r²SCAN+rVV10 force constants by finite differences in the DFT code (14 atoms): 442 s on 8 vCPUs (AMD EPYC).", "single points of a molecule or a capped cluster in HSE06-D3(BJ), ωB97M-V, r²SCAN+rVV10, in a triple-zeta basis, in the DFT code, 7 runs (4 to 30 atoms): 4 to 43 s each on 8 vCPUs (AMD EPYC).", "CCSD(T) of a molecule or a capped cluster in a triple-zeta basis, with MP2 in a quadruple-zeta one, in the DFT code, 2 runs (4 to 16 atoms): 4 to 66 s each on 8 vCPUs (AMD EPYC).", "CCSD(T) of a molecule or a capped cluster in a triple-zeta basis, with MP2 in a quadruple-zeta one, in the DFT code (14 atoms): 34 s on 16 vCPUs (AMD EPYC).", "CCSD(T) of a molecule or a capped cluster in a triple-zeta basis, with MP2 in a quadruple-zeta one, in the DFT code, 4 runs (26 to 30 atoms): 226 to 491 s each on 32 vCPUs (AMD EPYC, Intel Xeon)."]}